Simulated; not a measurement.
{"formula": "La3ScO6", "space_group": "Cmc2_1", "property": "Bader charges", "method": {"name": "r²SCAN, with Bader's analysis of the density", "program": "our DFT code", "known_error": "In our tests on over 100 crystals, our DFT code's and VASP's mean charges of an element differed by 0.01 e in the median, and by about 0.3 e at most, in perchlorates, where our DFT code's match a calculation with all the electrons."}, "notes": ["A Bader charge is not an oxidation state: in a salt it's usually smaller, and in an alloy it also counts how the atoms share the space.", "Our own script averages the atoms' charges, and gives any maximum of the density on a bond between two like atoms of a non-metal or metalloid to those atoms.", "The remaining notes are on the crystal's structure and ground state.", "The gap in r²SCAN is typically 20 to 30% too narrow, by our tests."], "values": {"mean_charges_e": {"La": 2.13, "Sc": 1.96, "O": -1.39}, "mean_basin_volumes_Å3": {"La": 18.9, "Sc": 10.4, "O": 16.0}}, "structure": {"cell": {"a": 9.439, "b": 11.848, "c": 5.83}, "sites": [["La", "4a", 0, 0.1046, 0], ["La", "8b", 0.1948, 0.393, 0.0387], ["Sc", "4a", 0, 0.3117, 0.5695], ["O", "4a", 0, 0.284, 0.2276], ["O", "4a", 0, 0.4599, 0.7304], ["O", "8b", 0.1539, 0.239, 0.7431], ["O", "8b", 0.1598, 0.0124, 0.2714]], "relaxed_in": "r²SCAN", "starting_structure": "a calculated one from the Alexandria database"}, "ground_state": {"method": "r²SCAN", "program": "our DFT code", "energy_above_hull_meV_per_atom": 62, "magnetic_order": "none"}, "notes_on_the_results": {"notes": ["The remaining notes are on the crystal's structure and ground state.", "Another structure of this formula, one from the Materials Project in space group R-3, lies 18 meV per atom below the crystal."]}, "run_times": {"this_property": ["Our DFT code, r²SCAN single point with Bader charges (20 atoms, 120 k-points): 40 s on 4 vCPUs (AMD EPYC)."]}}